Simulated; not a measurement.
{"formula": "Sc2Mg3Zn3", "space_group": "Pm", "property": "electric field gradients and quadrupole couplings", "method": {"name": "r²SCAN", "program": "dft", "known_error": "In our tests on 74 crystals, 83 quadrupole couplings of various elements lay typically 10% from the measured ones, and within 25% four times in five, though small ones can be far off."}, "notes": ["The gradients are for atoms at rest. Vzz is the tensor's principal value of largest size. A coupling is the size of eQVzz/h, for the isotope's tabulated quadrupole moment Q (Stone, IAEA, INDC(NDS)-0833, 2021). A site's number counts its element's sites in the structure's order."], "caution": "The crystal's structure or ground state is in some doubt; see the notes after the results.", "values": {"sites": {"Sc1": {"Vzz_1e21_V_per_m2": -1.51, "asymmetry": 0.09, "Vzz_axis": "at 29° to its shortest bond (to Zn)", "isotope": "45Sc", "quadrupole_coupling_size_MHz": 8.04, "highest_NQR_line_MHz": 1.72}, "Sc2": {"Vzz_1e21_V_per_m2": -1.92, "asymmetry": 0.21, "Vzz_axis": "at 87° to its shortest bond (to Zn)", "isotope": "45Sc", "quadrupole_coupling_size_MHz": 10.2, "highest_NQR_line_MHz": 2.18}, "Mg1": {"Vzz_1e21_V_per_m2": 1.25, "asymmetry": 0.27, "isotope": "25Mg", "quadrupole_coupling_size_MHz": 6.01, "highest_NQR_line_MHz": 1.78}, "Mg2": {"Vzz_1e21_V_per_m2": -0.94, "asymmetry": 0.25, "isotope": "25Mg", "quadrupole_coupling_size_MHz": 4.54, "highest_NQR_line_MHz": 1.34}, "Mg3": {"Vzz_1e21_V_per_m2": 0.98, "asymmetry": 0.7, "isotope": "25Mg", "quadrupole_coupling_size_MHz": 4.72, "highest_NQR_line_MHz": 1.31}, "Zn1": {"Vzz_1e21_V_per_m2": -4.11, "asymmetry": 0.75, "isotope": "67Zn", "quadrupole_coupling_size_MHz": 12.1, "highest_NQR_line_MHz": 3.34}, "Zn2": {"Vzz_1e21_V_per_m2": -2.99, "asymmetry": 0.52, "isotope": "67Zn", "quadrupole_coupling_size_MHz": 8.83, "highest_NQR_line_MHz": 2.53}, "Zn3": {"Vzz_1e21_V_per_m2": 3.5, "asymmetry": 0.57, "isotope": "67Zn", "quadrupole_coupling_size_MHz": 10.3, "highest_NQR_line_MHz": 2.93}}}, "structure": {"cell": {"a": 5.838, "b": 4.585, "c": 5.978, "beta": 109.21}, "sites": [["Sc", "1a", 0, 0, 0], ["Sc", "1b", 0.2817, 0.5, 0.7695], ["Mg", "1a", 0.4915, 0, 0.5263], ["Mg", "1a", 0.976, 0, 0.495], ["Mg", "1b", 0.7562, 0.5, 0.2113], ["Zn", "1a", 0.5058, 0, 0.0395], ["Zn", "1b", 0.2758, 0.5, 0.269], ["Zn", "1b", 0.7697, 0.5, 0.7083]], "relaxed_in": "r²SCAN", "starting_structure": "a calculated one from the Open Quantum Materials Database"}, "ground_state": {"method": "r²SCAN", "program": "dft", "energy_above_hull_meV_per_atom": 70, "magnetic_order": "none"}, "notes_on_the_results": {"notes": ["At Mg1, Mg2, Mg3, Zn1, Zn2 and Zn3, a coarser mesh of k-points may change the gradient by up to a quarter, or by 0.04 × 10²¹ V/m² where it is small.", "The remaining notes are on the crystal's structure and ground state.", "The crystal's relaxation moved far from the starting structure."]}, "run_times": {"this_property": ["r²SCAN single point with electric field gradients, 2 runs (8 atoms): 40 s (1,232 k-points) and 90 s (2,592 k-points) on 16 vCPUs (Intel Xeon)."]}}